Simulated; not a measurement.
{"formula": "Sr2RhAs", "space_group": "P2_1/m", "property": "electric field gradients and quadrupole couplings", "method": {"name": "r²SCAN+rVV10", "program": "dft", "known_error": "In our tests on 74 crystals, 83 quadrupole couplings of various elements lay typically 10% from the measured ones, and within 25% four times in five, though small ones can be far off."}, "notes": ["The gradients are for atoms at rest. Vzz is the tensor's principal value of largest size. A coupling is the size of eQVzz/h, for the isotope's tabulated quadrupole moment Q (Stone, IAEA, INDC(NDS)-0833, 2021). A site's number counts its element's sites in the structure's order."], "caution": "Some of these results are doubtful; see the notes after them.", "structure": {"cell": {"a": 5.541, "b": 4.618, "c": 8.562, "beta": 100.78}, "sites": [["Sr", "2e", 0.2136, 0.25, 0.4339], ["Sr", "2e", 0.7249, 0.25, 0.9203], ["Rh", "2e", 0.1867, 0.25, 0.7705], ["As", "2e", 0.6786, 0.25, 0.2702]], "relaxed_in": "r²SCAN+rVV10", "starting_structure": "a calculated one from the Alexandria database"}, "values": {"sites": {"Sr1": {"Vzz_1e21_V_per_m2": -3.39, "asymmetry": 0.95, "isotope": "87Sr", "quadrupole_coupling_size_MHz": 25.0, "highest_NQR_line_MHz": 3.84}, "Sr2": {"Vzz_1e21_V_per_m2": -2.74, "asymmetry": 0.88, "isotope": "87Sr", "quadrupole_coupling_size_MHz": 20.2, "highest_NQR_line_MHz": 3.15}, "Rh": {"Vzz_1e21_V_per_m2": -18.2, "asymmetry": 0.06}, "As": {"Vzz_1e21_V_per_m2": 2.78, "asymmetry": 0.14, "Vzz_axis": "at 69° to its shortest bond (to Rh)", "isotope": "75As", "quadrupole_coupling_size_MHz": 20.9, "highest_NQR_line_MHz": 10.5}}}, "ground_state": {"method": "r²SCAN+rVV10", "program": "dft", "energy_above_hull_meV_per_atom": 132, "magnetic_order": "none"}, "notes_on_the_results": {"notes": ["By Löwdin's projections, As's p orbital along the axis of Vzz holds 1.28 electrons, and the two across it 1.29 each on average. These counts move charge from anions to cations, so they compare only between sites with like neighbours, and to about 0.03 electron. In our tests an imbalance of under 0.2 electron followed the gradient poorly.", "At Sr1, Sr2 and Rh, a coarser mesh of k-points may change the gradient by up to a quarter, or by 0.04 × 10²¹ V/m² where it is small.", "Where the asymmetry is near 1, Vzz's sign and axis say little.", "The remaining notes are on the crystal's structure and ground state.", "The ground state's bands, in r²SCAN+rVV10, touch or overlap only slightly, and that functional can close a real gap."]}, "run_times": {"this_property": ["r²SCAN+rVV10 single point with electric field gradients, 2 runs (8 atoms): 13 s (864 k-points) and 24 s (1,728 k-points) on 16 vCPUs (AMD EPYC).", "r²SCAN+rVV10 single point (8 atoms, 432 k-points): 11 s on 16 vCPUs (AMD EPYC).", "Together these used 13 vCPU-minutes."]}}